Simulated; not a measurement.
{"formula": "Rb2CuAuBr2Cl4", "space_group": "I4/mmm", "property": "relaxed structure and formation energy", "method": {"name": "r²SCAN+rVV10", "program": "dft"}, "notes": ["A learned potential took the relaxation's first steps, and DFT finished it. No distortion of lower symmetry was looked for, except any that an order of spins or orbitals brings, so the crystal may be unstable against one.", "The values with spin–orbit coupling rest on a further run, with no atom moved. All the others leave it out.", "The hull is built from a list of measured and predicted phases of these elements, in the same method. Most of those were relaxed by a learned potential and then loosely by DFT, which in a few left the potential's cell as it was.", "In our tests the cohesive energies of 22 transition metals missed by 0.4 eV per atom on average, and a compound carries its elements' errors in proportion.", "Our list of phases has no other structure of this formula, so none was compared.", "r²SCAN binds monovalent Cu in halides too weakly against divalent Cu and the metal, by 0.3 to 0.5 eV for each Cu atom in our tests against measurement. So it makes the real CuCl, CuBr and CuI unstable, and halides with less Cu too stable.", "r²SCAN+rVV10 puts Cu's and Ag's filled d levels too high, so such a compound's gap is typically 1 to 2 eV too narrow, and can close."], "caution": "Some of these results are doubtful; see the notes after them.", "structure": {"cell": {"a": 7.037, "c": 10.911}, "sites": [["Rb", "4d", 0, 0.5, 0.25], ["Cu", "2a", 0, 0, 0], ["Au", "2b", 0, 0, 0.5], ["Br", "4e", 0, 0, 0.2138], ["Cl", "8h", 0.262, 0.262, 0]], "relaxed_in": "r²SCAN+rVV10", "before_relaxation": {"source": "a calculated one from the Open Quantum Materials Database", "space_group": "I4/mmm", "cell": {"a": 7.205, "c": 11.095}, "sites": [["Rb", "4d", 0, 0.5, 0.25], ["Cu", "2a", 0, 0, 0], ["Au", "2b", 0, 0, 0.5], ["Br", "4e", 0, 0, 0.2091], ["Cl", "8h", 0.2664, 0.2664, 0]]}}, "values": {"formation_energy_eV_per_atom": -1.226, "energy_above_hull_meV_per_atom": 30, "cohesive_energy_eV_per_atom": 3.01, "band_gap_eV": 0.15, "gap_is_direct": false, "least_direct_gap_eV": 0.24, "density_g_per_cm3": 4.51, "volume_Å3_per_atom": 27.01, "magnetic_order": "none", "formation_energy_with_spin_orbit_eV_per_atom": -1.227, "band_gap_with_spin_orbit_eV": 0.18, "least_direct_gap_with_spin_orbit_eV": 0.27, "dimensions_of_bonding": 3, "is_polar": false, "nearest_neighbours_Å": {"Cu–Br": 2.33, "Au–Cl": 2.37, "Rb–Br": 3.54}, "neighbours": {"Rb": "4 Br at 3.54 Å and 8 Cl at 3.69 Å [RbBr₄Cl₈ cuboctahedron]", "Cu": "2 Br at 2.33 Å (180° apart) and 4 Cl at 2.61 Å [CuBr₂Cl₄ octahedron, uneven bonds]", "Au": "4 Cl at 2.37 Å and 2 Br at 3.12 Å [AuCl₄ square]", "Br": "1 Cu at 2.33 Å, 1 Au at 3.12 Å (Cu–Br–Au 180°) and 4 Rb at 3.54 Å", "Cl": "1 Au at 2.37 Å, 1 Cu at 2.61 Å (Au–Cl–Cu 180°) and 4 Rb at 3.69 Å"}, "lowest_mixture_of_other_formulas": [{"formula": "RbCuCl3", "space_group": "I4/mcm", "share_of_atoms": 0.5, "formation_energy_eV_per_atom": -1.451, "structure_is_from": "the Materials Project"}, {"formula": "RbAuBr2Cl", "space_group": "I4/mmm", "share_of_atoms": 0.5, "formation_energy_eV_per_atom": -1.06, "structure_is_from": "OQMD"}], "energy_above_that_mixture_meV_per_atom": 30}, "notes_on_the_results": {"notes": ["With a gap as narrow as this crystal's, r²SCAN+rVV10 can put the wrong valley lowest, as it does in Ge.", "Through its 2 Br and 4 Cl, Cu shares corners with 6 Au. Through its 2 Br and 4 Cl, Au shares corners with 6 Cu. That count leaves out Rb.", "The formation energy is relative to bcc Rb, fcc Cu, fcc Au, solid Br₂ and Cl₂ molecules.", "No moments survive from a start with parallel spins.", "The band gap is indirect, from a point near k = (0.33, 0, 0) to a point near k = (0.5, 0, 0). At their nearest, the two edges' k-points lie 0.15 Å⁻¹ apart. The least direct gap lies at a point near k = (0.44, 0, 0). Here k is in the reciprocal axes of the conventional cell.", "Spin–orbit coupling changes the gap by at most a third, and on average narrows the direct gaps by under a third of the least one, so the bands are taken not to be inverted by it."], "on_the_method": {"known_error": "On compounds with a large volume per atom in our tests, it missed measured formation enthalpies by 0.06 eV per atom and volumes by 1.7% on average. Its competing phases and elements may have used any of our builds. Put on one zero, their energies agreed within 0.13 meV per atom in nine of ten, but about one magnetic run in fifty ended in another state."}}, "run_times": {"relaxation_and_ground_state": ["The learned potential PET-MAD, first guess at the structure, which DFT may not use (10 atoms): 8 s on 4 vCPUs (AMD EPYC).", "r²SCAN+rVV10 single point, 6 runs (10 atoms): from 10 s (75 k-points, light settings) to 19 s (6×6×6 k-mesh) on 4 vCPUs (Intel Xeon), summing to 90 s.", "r²SCAN+rVV10 relaxation (10 atoms, 75 k-points, 6 steps): 23 s on 4 vCPUs (Intel Xeon).", "r²SCAN+rVV10 single point with band energies (10 atoms, 5×5×5 k-mesh, bands at 63 k-points): 15 s on 16 vCPUs (Intel Xeon).", "r²SCAN+rVV10 single point with band energies, 2 runs (10 atoms, 5×5×5 k-mesh): 13 s (bands at 15 k-points) and 13 s (bands at 7 k-points) on 4 vCPUs (Intel Xeon).", "r²SCAN+rVV10+SOC single point with band energies, 2 runs (10 atoms, 75 k-points): 9 s (bands at 11 k-points) and 30 s (with a search for the band edges over many further k-points) on 16 vCPUs.", "Together these used 24 vCPU-minutes."]}}